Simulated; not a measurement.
{"formula": "Sr2CuF8", "space_group": "P-1", "property": "refractive index and optical absorption", "method": {"name": "r²SCAN by independent particles, moved to HSE06's gap, without excitons, local fields, phonons or spin–orbit coupling", "program": "dft", "known_error": "We have no test on magnets, and in our tests on 54 other crystals with direct gaps over 1.2 eV, it missed the refractive index measured below the gap by 3% on average."}, "notes": ["The onsets share the error of HSE06's gap. We have no test on such magnets, and in our tests on 44 magnetic insulators of 3d metals HSE06 missed the measured gap by 0.7 eV on average.", "Coordinates of k are in the reciprocal axes of the conventional cell.", "The remaining notes are on the crystal's structure and ground state.", "Where the moments lie on non-metals, the gap in r²SCAN can be far narrower than a hybrid functional's.", "r²SCAN can choose the wrong magnetic order, or give one to a crystal that really has none."], "caution": "Some of these results are doubtful; see the notes after them.", "values": {"refractive_index_at_long_wavelengths": 1.66, "electronic_permittivity": 2.76, "refractive_index_at_589_nm": 1.73, "refractive_index_at_589_nm_by_polarisation": {"at 34° from c": 1.58, "at 32° from b": 1.69, "at 29° from a": 1.89}, "birefringence_at_long_wavelengths": 0.264, "birefringence_at_589_nm": 0.315, "abbe_number": 11, "onset_of_direct_absorption_at_1_per_μm_eV": 3.06, "onset_above_band_gap_eV": 0.13, "onset_of_direct_absorption_at_10_per_μm_eV": 3.39, "direct_absorption_at_589_nm_per_μm": 0, "efficiency_of_an_ideal_solar_cell_0.5_μm_thick_by_direct_absorption_percent": 3.8}, "structure": {"cell": {"a": 4.546, "b": 4.897, "c": 7.328, "alpha": 71.6, "beta": 76.77, "gamma": 82.43}, "sites": [["Sr", "2i", 0.3426, 0.4345, 0.3074], ["Cu", "1a", 0, 0, 0], ["F", "2i", 0.2304, 0.694, 0.962], ["F", "2i", 0.1874, 0.3838, 0.6692], ["F", "2i", 0.3093, 0.9198, 0.5055], ["F", "2i", 0.7576, -0.0401, 0.8575]], "relaxed_in": "r²SCAN", "starting_structure": "a calculated one from the Alexandria database"}, "ground_state": {"method": "r²SCAN", "program": "dft", "energy_above_hull_meV_per_atom": 87, "magnetic_order": "ferromagnetic", "kind_of_order_is_decided_in_this_method": false}, "notes_on_the_results": {"notes": ["Every transition is moved up by 1.70 eV, which makes the least direct gap 2.99 eV, as in HSE06. The band gap in HSE06 is 2.92 eV, and without phonons nothing is absorbed between the two.", "The transition across r²SCAN's least direct gap, at a point near k = (0.22, 0.11, 0.39), is forbidden or nearly so: its Kane energy 2|p|²/m is under 0.01 eV. No transition at that point up to 3.0 eV higher has a mean Kane energy of 1 eV.", "Some polarisation reaches 1 per μm at 3.02 eV, and at 3.27 eV all of them do, a spread of 0.25 eV. The first polarisation lies at 39° from b and the last at 40° from c, 78° apart.", "Up to 10 eV, the mean ε₂, smoothed by 0.1 eV, has peaks of 1.5 at 3.6 eV, 2.1 at 5.0 eV and 3.8 at 6.8 eV.", "Sunlight (AM1.5G) offers 2.3 mA/cm² above the band gap of 2.92 eV, of which a film 500 nm thick on a mirror, with no reflection at its front, absorbs 1.6 by direct transitions. With only the radiative loss of a perfect absorber with that gap, a film's efficiency would be 3.8%. That is as uncertain as the absorption near the edge.", "The shift exceeds the gap that it corrects, so the strength of the absorption near the edge is uncertain. Where that absorption is strong, the index is uncertain too, even at long wavelengths. In a magnet one shift for all transitions is crude, and those within an ion's own shell, which colour many such crystals, are missing.", "The remaining notes are on the crystal's structure and ground state.", "The crystal's relaxation moved far from the starting structure.", "Started from a learned potential's guess instead, DFT relaxes the crystal into another form, with space group P-1 and 12.85 Å³ per atom, which is 63 meV per atom lower, and which the energy above the hull doesn't count.", "The magnetic order is undecided, since the lowest states are too close to rank with confidence.", "The gap depends on the order: in r²SCAN and on the same k-points, another state, with opposed spins and no net moment, has a gap that is 0.06 eV wider."]}, "run_times": {"this_property": ["HSE06 single point with band energies (11 atoms, 60 k-points, bands at 8 k-points, spin-polarised): 35 s on 16 vCPUs (AMD EPYC).", "r²SCAN single point with independent-particle optics (11 atoms, 320 k-points, 91 bands, k·p interpolation between the k-points, spin-polarised): 57 s on 16 vCPUs (AMD EPYC).", "r²SCAN single point with independent-particle optics (11 atoms, 320 k-points, 1 k-point for the optics, 25 empty bands, spin-polarised): 73 s on 16 vCPUs (AMD EPYC).", "Together these used 44 vCPU-minutes."]}}